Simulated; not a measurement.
{"title": "AsCl₃(g) → AsCl₂* + Cl*, at neighbouring atoms of two dimers in one row (bare Si and bare Si) on otherwise H-covered Si(001)-2×1", "sort": "dissociative adsorption", "process": "epitaxy on Si from the vapour, or its doping, pretreatment or contamination", "equation": "AsCl₃(g) → AsCl₂* + Cl*", "surface": "H-covered Si(001)-2×1: rows of dimers, eight to a cell. Each dangling bond bears H, except at the reacting site. The site is neighbouring atoms of two dimers in one row (Si and Si), which are bare. What it costs to uncover a site isn't counted. In the equation, * marks a group on the surface.", "molecules": ["arsenic trichloride"], "series": [{"series": "dissociative adsorption, as the reaction changes (crystal: Si; face: (001)-2×1; cover of the other sites: H; at neighbouring atoms of two dimers in one row (bare Si and bare Si))", "what_changes": "the reaction", "here": "AsCl₃(g) → AsCl₂* + Cl*"}, {"series": "dissociative adsorption, as the site changes (reaction: AsCl₃(g) → AsCl₂* + Cl*; crystal: Si; face: (001)-2×1; cover of the other sites: H)", "what_changes": "the site", "here": "at neighbouring atoms of two dimers in one row (bare Si and bare Si)"}], "method": {"slab": "The slab has 7 atomic layers, and was built at the bulk's r²SCAN+rVV10 lattice constants. Its lowest two layers are held, as is the underside's ending of H. The top's reconstruction and cover were chosen, and weren't tested against others. For this record DFT relaxed all but the 64 held atoms of the slab's 158 (Si₁₁₂H₄₆), in a periodic cell of 15.37 by 15.37 Å at 90° (2.36 nm²) that is 27.5 Å high.", "dft": "Plane-wave PAW DFT in our DFT code, with a cutoff of 510 eV (around which the plane waves fade out), the single k-point (0.25, 0.25), Gaussian smearing of 0.02 eV and a dipole correction. Each gas is one molecule in a box, at the same cutoff. Structures were converged on r²SCAN+rVV10's own forces, to 0.03 eV/Å unless a doubt says otherwise, by our optimiser, in which a learned potential only chooses the next point. Each energy is then a single point with a search for lower electronic states, magnetic ones included. The values in HSE06-D3(BJ), rev-vdW-DF2, RPBE and ωB97M-V are such single points on r²SCAN+rVV10's structures, and not those methods' own minima or saddles. RPBE has no dispersion term, so can put a state that dispersion binds, as it does a large adsorbed molecule, far too high.", "search": "Paths were searched with the potential PET-MAD (PET-MAD-S 1.6, learned from r²SCAN without spin), with D3(BJ) added. From 2 choices of reacting atoms it relaxed 112 poses with the bonds half made, tried to climb from 18 of them to saddles, and drove the bonds from 10 other starts, and found 9 paths, repeats included. One of the lowest paths was then tried in DFT. A lower path, or another reaction altogether, may exist. Any barrier between the gas and the path's start wasn't searched for in DFT. For the adsorbed gas, DFT also began from a like step's form, with this step's elements put in and relaxed on a learned potential.", "zero_point_terms": "They are harmonic, from the vibrations of 13 atoms at and around the reacting bonds, with all the others held. Each is for r²SCAN+rVV10's own states, and needn't suit a method whose value is between others."}, "known_errors": ["This sort of step missed our check against measurements. Against 3 measured activation energies of hydrides' and HCl's sticking on Si(001) and Ge(001), with zero-point terms added and the lowest of our mechanisms for each, r²SCAN+rVV10 was off by 0.33 eV on average (98% of their mean size), and too low in each. On the same structures the error was 0.26 eV (77%) in HSE06-D3(BJ), 0.21 eV (62%) in rev-vdW-DF2, 0.19 eV (57%) in RPBE. An apparent activation energy of sticking is only a rough measure of the saddle's energy from the gas.", "In 94 random steps of this kind, a second search with two to four times the tries found a path more than 0.1 eV lower, or one with no barrier, in 6, where barriers averaged 1.0 eV. Six slower ones hadn't ended, and neither search can find a mechanism that wasn't among its routes.", "On our structures, mostly of non-metals, VASP's single points repeated 133 of r²SCAN+rVV10's barriers to 0.008 eV on average (1% of their mean size), and 159 reaction energies to 0.012 eV (1%). A finer k-mesh moved such values by under 0.01 eV on average (under 1%), and by 0.17 eV at most.", "Energies are electronic ones, extrapolated to no smearing, with no zero-point, thermal or entropy terms and no spin–orbit coupling. They hold for this slab and coverage, and the slab's size wasn't varied for this case."], "reacting_bonds": {"site_and_mechanism": "AsCl₂ goes to a surface Si atom and Cl to the other", "bonds_to_form": ["As159–Si15", "Cl160–Si11"], "bonds_to_break": ["As159–Cl160"]}, "outcome": "No barrier was found along this path. DFT followed it downhill to the reacted state. It starts 0.23 eV below the reactants apart, with the gas's nearest atom 3.9 Å from one of the surface's. That took a rough scan of the bonds' lengths out of a shallow minimum, which rose by no more than 0.01 eV. The gas can also stay whole, as the adsorbed complex, and the barrier from that is unknown.", "values": [{"quantity": "barrier from the path's start to its end", "definition": "No saddle was found, in r²SCAN+rVV10. The other methods didn't test that.", "eV": {"r²SCAN+rVV10": 0.0}}, {"quantity": "adsorption energy", "definition": "The energy of the adsorbed complex less that of the reactants apart. It's negative where the gas binds. In that state Si15–As159 formed already, though none of the step's bonds has parted. Only places near the reacting sites were searched.", "eV": {"r²SCAN+rVV10": -1.08, "HSE06-D3(BJ)": -1.25, "rev-vdW-DF2": -1.2, "RPBE": -0.12, "ωB97M-V": -1.18}, "agreement": "The slab's 4 methods with dispersion agree on the sign, and span 0.17 eV, or 16% of r²SCAN+rVV10's value. RPBE, without dispersion, has the same sign as r²SCAN+rVV10.", "zero_point_term_to_add_eV": {"r²SCAN+rVV10": 0.02}}, {"quantity": "reaction energy", "definition": "The energy of the path's end less that of the reactants apart. It's negative where the step releases energy. The product is the minimum in which this path ends, and may not be the lowest.", "eV": {"r²SCAN+rVV10": -3.36, "HSE06-D3(BJ)": -3.62, "rev-vdW-DF2": -3.29, "RPBE": -2.37, "ωB97M-V": -3.85}, "agreement": "The slab's 4 methods with dispersion agree on the sign, and span 0.56 eV, or 17% of r²SCAN+rVV10's value. RPBE, without dispersion, has the same sign as r²SCAN+rVV10.", "zero_point_term_to_add_eV": {"r²SCAN+rVV10": 0.04}}], "states": {"about": "All of these are r²SCAN+rVV10's, unless a key names another method. An atom's number is its place in the cell, and a bonded neighbour is any atom within about 1.3 times the sum of the covalent radii, which at a saddle can be a mere contact. Energies count from the surface before the step, with any arriving gas far away. Stiff vibrations are the harmonic ones above 1300 cm⁻¹, of the atoms around the reacting bonds alone. Bader's charges are left out where their basins were doubtful, and on a slab with covalent bonds between like atoms, where their signs can mislead. Löwdin's are on another scale, and are too positive by the electrons that their orbitals miss, as their mean shows. Atoms' moments are Hirshfeld's. A slab's gap and edges are those of the whole thin slab at its k-points, surface states and underside included, so they aren't the material's own. Those points omit Γ, so they can overstate even the slab's gap, and serve only to compare states. Where a molecule has no bound empty level, its LUMO is a state of its box. The dipole is the whole cell's, and is positive where its positive end is on top.", "in_order": [{"state": "the surface before the step", "is": "a minimum", "stiff_vibrations_per_cm": [2157, 2160], "bonded_neighbours_Å": {"Si11": "Si27 2.34, Si23 2.34, Si12 2.40", "Si15": "Si31 2.34, Si27 2.34, Si16 2.40"}, "loewdin_charges_e": {"Si11": 0.03, "Si15": 0.02, "mean of all atoms": 0.04}, "moments_muB": {"cell": 0.0, "Si15": -0.57, "Si11": 0.57}, "gap_eV": {"r²SCAN+rVV10": 1.24, "HSE06-D3(BJ)": 1.55}, "band_edges_from_the_vacuum_eV": {"r²SCAN+rVV10": {"highest_filled": -5.13, "lowest_empty": -3.89}, "HSE06-D3(BJ)": {"highest_filled": -5.3, "lowest_empty": -3.74}}, "dipole_e_Å": 0.19}, {"state": "the arriving gas", "is": "a molecule of AsCl₃", "lengths_Å": {"As159–Cl160": 2.18}, "bonded_neighbours_Å": {"As159": "Cl160 2.18, Cl161 2.18, Cl162 2.18", "Cl160": "As159 2.18"}, "loewdin_charges_e": {"As159": 0.83, "Cl160": -0.2, "mean of all atoms": 0.06}, "homo_lumo_gap_eV": {"r²SCAN+rVV10": 5.17, "HSE06-D3(BJ)": 5.93}}, {"state": "the adsorbed complex", "is": "a minimum off the path, the lowest that was found with the gas whole, which may lie at another site", "energy_eV": -1.08, "lengths_Å": {"As159–Cl160": 2.45, "As159–Si11": 2.59, "As159–Si15": 2.59}, "stiff_vibrations_per_cm": [2217, 2219], "bonded_neighbours_Å": {"Si11": "Si27 2.34, Si23 2.40, Si12 2.41, As159 2.59", "Si15": "Si27 2.34, Si31 2.40, Si16 2.41, As159 2.59", "As159": "Cl162 2.20, Cl161 2.32, Cl160 2.45, Si11 2.59, Si15 2.59", "Cl160": "As159 2.45"}, "loewdin_charges_e": {"Si11": 0.14, "Si15": 0.14, "As159": 0.66, "Cl160": -0.41, "mean of all atoms": 0.04}, "gap_eV": {"r²SCAN+rVV10": 1.32, "HSE06-D3(BJ)": 1.76}, "dipole_e_Å": -0.41, "other_bonds_since_the_reactants": "Si11–As159 formed"}, {"state": "the path's start", "is": "no minimum, but the point from which DFT's free relaxation began, as the potential's search placed it", "energy_eV": -0.23, "lengths_Å": {"As159–Si15": 4.33, "Cl160–Si11": 3.88, "As159–Cl160": 2.18}}, {"state": "the path's end", "is": "a minimum", "energy_eV": -3.36, "lengths_Å": {"As159–Si15": 2.43, "Cl160–Si11": 2.09, "As159–Cl160": 3.85}, "stiff_vibrations_per_cm": [2162, 2177], "bonded_neighbours_Å": {"Si11": "Cl160 2.09, Si27 2.35, Si23 2.35, Si12 2.41", "Si15": "Si31 2.36, Si27 2.36, Si16 2.40, As159 2.43", "As159": "Cl162 2.21, Cl161 2.21, Si15 2.43", "Cl160": "Si11 2.09"}, "loewdin_charges_e": {"Si11": 0.36, "Si15": 0.08, "As159": 0.53, "Cl160": -0.25, "mean of all atoms": 0.04}, "gap_eV": {"r²SCAN+rVV10": 1.95, "HSE06-D3(BJ)": 2.41}, "dipole_e_Å": -0.06}]}, "structures": {"about": "Positions in Å of the reacting groups and the atoms that hold them, with the vacuum along +z. The slab is periodic in its plane, so two bonded atoms may be printed a cell apart. The minima and saddles are r²SCAN+rVV10's.", "the path's start": "Si11 8.42 7.67 14.93; Si12 10.82 7.68 14.99; Si15 8.42 11.54 14.95; Si16 10.82 11.53 14.99; Si23 7.79 5.75 13.75; Si27 7.76 9.61 13.80; Si31 7.79 13.46 13.76; As159 8.23 10.92 19.24; Cl160 8.42 8.83 18.64; Cl161 6.07 11.03 19.47; Cl162 8.80 10.74 21.33", "the path's end": "Si11 8.42 7.69 14.94; Si12 10.83 7.69 14.98; Si15 8.46 11.54 14.96; Si16 10.87 11.52 14.97; Si23 7.79 5.76 13.76; Si27 7.79 9.62 13.76; Si31 7.80 13.48 13.79; As159 7.72 11.58 17.27; Cl160 7.65 7.75 16.89; Cl161 5.99 12.91 16.92; Cl162 9.20 13.09 17.91"}, "run_times": ["relaxations with the learned potential PET-MAD and D3(BJ) (158 atoms): 51 s on 8 vCPUs (AMD EPYC).", "r²SCAN+rVV10 relaxation in our DFT code, with the learned potential PET-MAD choosing the steps, 9 runs (158 to 162 atoms): 43 to 2,389 s each on 16 vCPUs (AMD EPYC, AMD EPYC 9755, Intel Xeon).", "r²SCAN+rVV10 single point in our DFT code, with a search for lower electronic states, 11 runs (158 to 162 atoms): 165 to 572 s each on 16 vCPUs (AMD EPYC, Intel Xeon, Intel Xeon 6975P-C).", "search for the step's paths with the learned potential PET-MAD and D3(BJ) (162 atoms): 1,901 s on 16 vCPUs (AMD EPYC).", "r²SCAN+rVV10 relaxation of a molecule in our DFT code, with the learned potential PET-MAD choosing the steps (4 atoms): 27 s on 8 vCPUs (AMD EPYC).", "r²SCAN+rVV10 single point of a molecule in our DFT code, with a search for lower electronic states (4 atoms): 27 s on 8 vCPUs (AMD EPYC).", "r²SCAN+rVV10 search for saddles and their ends in our DFT code, with the learned potential PET-MAD choosing the steps (162 atoms): 2,286 s on 16 vCPUs (Intel Xeon).", "rev-vdW-DF2 single point of a molecule in our DFT code, with a search for lower electronic states (4 atoms): 19 s on 8 vCPUs (AMD EPYC).", "RPBE single point of a molecule in our DFT code, with a search for lower electronic states (4 atoms): 6 s on 8 vCPUs (AMD EPYC).", "HSE06-D3(BJ) single point of a molecule in our DFT code, with a search for lower electronic states (4 atoms): 12 s on 8 vCPUs (AMD EPYC).", "ωB97M-V single point of a molecule in our DFT code, with a search for lower electronic states (4 atoms): 131 s on 8 vCPUs (Intel Xeon).", "rev-vdW-DF2 single point in our DFT code, with a search for lower electronic states (158 atoms): 150 s on 16 vCPUs (AMD EPYC).", "RPBE single point in our DFT code, with a search for lower electronic states (158 atoms): 111 s on 16 vCPUs (AMD EPYC).", "HSE06-D3(BJ) single point in our DFT code, with a search for lower electronic states (158 atoms): 21 s on one H200.", "ωB97M-V single point in our DFT code, with a search for lower electronic states (158 atoms): 83 s on one H200.", "rev-vdW-DF2 single points on 2 structures in our DFT code, with a search for lower electronic states (162 atoms): 315 s on 16 vCPUs (AMD EPYC 9755).", "RPBE single points on 2 structures in our DFT code, with a search for lower electronic states (162 atoms): 194 s on 16 vCPUs (Intel Xeon 6975P-C).", "HSE06-D3(BJ) single points on 2 structures in our DFT code, with a search for lower electronic states (162 atoms): 48 s on one H100.", "ωB97M-V single points on 2 structures in our DFT code, with a search for lower electronic states (162 atoms): 147 s on one H100.", "r²SCAN+rVV10 force constants by finite differences in our DFT code, 3 runs (158 to 162 atoms): 1,741 to 2,862 s each on 16 vCPUs (AMD EPYC, AMD EPYC 9755, Intel Xeon).", "r²SCAN+rVV10 force constants by finite differences in our DFT code (4 atoms): 64 s on 8 vCPUs (AMD EPYC)."]}